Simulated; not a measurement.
{"formula": "KIn5Se8", "space_group": "C2/m", "property": "electric field gradients and quadrupole couplings", "method": {"name": "r²SCAN+rVV10", "program": "dft", "known_error": "In our tests on 74 crystals, 83 quadrupole couplings of various elements lay typically 10% from the measured ones, and within 25% four times in five, though small ones can be far off."}, "notes": ["The gradients are for atoms at rest. Vzz is the tensor's principal value of largest size. A coupling is the size of eQVzz/h, for the isotope's tabulated quadrupole moment Q (Stone, IAEA, INDC(NDS)-0833, 2021). A site's number counts its element's sites in the structure's order.", "Spin–orbit coupling is left out, which can move the gradients at and beside In. In our tests it moved some heavy elements' by next to nothing, and Bi's in Bi₂Se₃ by over half.", "The remaining notes are on the crystal's structure and ground state.", "The gap in r²SCAN+rVV10 is typically 20 to 30% too narrow, by our tests."], "caution": "Some of these results are doubtful; see the notes after them.", "structure": {"cell": {"a": 19.855, "b": 4.017, "c": 9.7, "beta": 101.99}, "sites": [["K", "2a", 0, 0, 0], ["In", "2d", 0, 0.5, 0.5], ["In", "4i", 0.1389, 0, 0.3934], ["In", "4i", 0.2187, 0, 0.8392], ["Se", "4i", 0.0874, 0, 0.6206], ["Se", "4i", 0.2597, 0, 0.3447], ["Se", "4i", 0.3384, 0, 0.0294], ["Se", "4i", 0.4372, 0, 0.7301]], "relaxed_in": "r²SCAN+rVV10", "starting_structure": "a calculated one, made by putting other elements into a structure from the Materials Project or the Crystallography Open Database and relaxing it with the learned potential PET-OMat"}, "values": {"sites": {"K": {"Vzz_1e21_V_per_m2": -1.13, "asymmetry": 0.71, "isotope": "39K", "quadrupole_coupling_size_MHz": 1.64, "highest_NQR_line_MHz": 0.887}, "In1": {"Vzz_1e21_V_per_m2": -1.45, "asymmetry": 0.45, "Vzz_axis": "along b", "isotope": "115In", "quadrupole_coupling_size_MHz": 27.0, "highest_NQR_line_MHz": 4.43}, "In2": {"Vzz_1e21_V_per_m2": -11.9, "asymmetry": 0.08, "Vzz_axis": "at 12° to its shortest bond (to Se)", "isotope": "115In", "quadrupole_coupling_size_MHz": 223, "highest_NQR_line_MHz": 37.1}, "In3": {"Vzz_1e21_V_per_m2": 2.78, "asymmetry": 0.82, "Vzz_axis": "towards a neighbouring Se", "isotope": "115In", "quadrupole_coupling_size_MHz": 51.9, "highest_NQR_line_MHz": 8.15}, "Se1": {"Vzz_1e21_V_per_m2": 6.89, "asymmetry": 0.14}, "Se2": {"Vzz_1e21_V_per_m2": 18.3, "asymmetry": 0.68}, "Se3": {"Vzz_1e21_V_per_m2": -5.64, "asymmetry": 0.14}, "Se4": {"Vzz_1e21_V_per_m2": -7.97, "asymmetry": 0.43}}}, "ground_state": {"method": "r²SCAN+rVV10", "program": "dft", "energy_above_hull_meV_per_atom": 0, "magnetic_order": "none"}, "notes_on_the_results": {"notes": ["By Löwdin's projections, In1's p orbital along the axis of Vzz holds 0.54 electrons, and the two across it 0.53 each on average; In2's p orbital along the axis of Vzz holds 0.56 electrons, and the two across it 0.50 each on average; In3's p orbital along the axis of Vzz holds 0.52 electrons, and the two across it 0.53 each on average. These counts move charge from anions to cations, so they compare only between sites with like neighbours, and to about 0.03 electron. In our tests an imbalance of under 0.2 electron followed the gradient poorly.", "Where the asymmetry is near 1, Vzz's sign and axis say little."]}, "run_times": {"this_property": ["r²SCAN+rVV10 single point with electric field gradients (14 atoms, 108 k-points): 15 s on 16 vCPUs (Intel Xeon).", "r²SCAN+rVV10 single point (14 atoms, 108 k-points): 22 s on 16 vCPUs (Intel Xeon).", "Together these used 9.9 vCPU-minutes."]}}